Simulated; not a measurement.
{"formula": "KBe2B3O7", "space_group": "C2/c", "property": "refractive index and optical absorption", "method": {"name": "r²SCAN by independent particles, moved to HSE06's gap, without excitons, local fields, phonons or spin–orbit coupling", "program": "dft", "known_error": "In our tests on 54 crystals with direct gaps over 1.2 eV, it missed the refractive index measured below the gap by 3% on average, while Abbe numbers were about a quarter too high, and absorption near the edge was often only half the measured."}, "notes": ["The onsets share the error of HSE06's gap. In our tests on 19 crystals other than halides to which it gave over 6 eV, HSE06 missed the measured gap, mostly an edge of absorption, by 0.65 eV on average, and was usually too narrow.", "The remaining notes are on the crystal's structure and ground state.", "The gap in r²SCAN is typically 20 to 30% too narrow, by our tests."], "values": {"refractive_index_at_long_wavelengths": 1.56, "electronic_permittivity": 2.42, "refractive_index_at_589_nm": 1.57, "refractive_index_at_589_nm_by_polarisation": {"nearly perpendicular to the ab plane": 1.52, "along b": 1.59, "at 9° from a": 1.59}, "birefringence_at_long_wavelengths": 0.073, "birefringence_at_589_nm": 0.075, "abbe_number": 84, "onset_of_direct_absorption_at_1_per_μm_eV": 8.04, "onset_above_band_gap_eV": 0.68, "onset_of_direct_absorption_at_10_per_μm_eV": 8.7, "direct_absorption_at_589_nm_per_μm": 0, "efficiency_of_an_ideal_solar_cell_0.5_μm_thick_by_direct_absorption_percent": 0.0}, "structure": {"cell": {"a": 10.395, "b": 8.984, "c": 6.531, "beta": 114.71}, "sites": [["K", "4e", 0, 0.1777, 0.25], ["Be", "8f", 0.1545, 0.2097, 0.843], ["B", "4e", 0, 0.5502, 0.25], ["B", "8f", 0.2485, 0.0193, 0.1836], ["O", "4e", 0, 0.7024, 0.25], ["O", "8f", 0.1142, 0.4661, 0.2643], ["O", "8f", 0.1502, 0.0705, 0.6969], ["O", "8f", 0.2211, 0.1658, 0.1174]], "relaxed_in": "r²SCAN", "starting_structure": "a measured one from the Crystallography Open Database"}, "ground_state": {"method": "r²SCAN", "program": "dft", "energy_above_hull_meV_per_atom": 8, "magnetic_order": "none"}, "notes_on_the_results": {"notes": ["Every transition is moved up by 1.20 eV, which makes the least direct gap 7.56 eV, as in HSE06. The band gap in HSE06 is 7.36 eV, and without phonons nothing is absorbed between the two.", "The transition across r²SCAN's least direct gap, at Γ, is weak: its Kane energy 2|p|²/m is 0.14 eV, as a mean over polarisations. That is summed over the 2 transitions within about 0.03 eV of the lowest. The first transition at that point whose mean Kane energy is 1 eV or more lies 0.42 eV higher.", "Direct absorption that is under 1 per μm, but can still matter in a thick piece, begins at the least direct gap of 7.56 eV.", "Some polarisation reaches 1 per μm at 7.99 eV, and at 8.37 eV all of them do, a spread of 0.38 eV. The first polarisation lies nearly perpendicular to the bc plane and the last at 14° from c, 83° apart.", "Up to 15 eV, the mean ε₂, smoothed, has peaks of 2.6 at 9.5 eV, 2.2 at 11.3 eV and 2.2 at 12.3 eV."]}, "run_times": {"this_property": ["HSE06 single point with band energies (26 atoms, 3×3×3 k-mesh, bands at 6 k-points): 20 s on 16 vCPUs (AMD EPYC).", "r²SCAN single point with independent-particle optics (26 atoms, 75 k-points, 70 empty bands): 9.2 min on 4 vCPUs (AMD EPYC).", "r²SCAN single point with independent-particle optics (26 atoms, 75 k-points, 1 k-point for the optics, 48 empty bands): 10 s on 16 vCPUs (AMD EPYC).", "Together these used 45 vCPU-minutes."]}}